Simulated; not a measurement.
{"formula": "Pt4CuSn", "space_group": "C2/m", "property": "orbital make-up of the electronic states", "method": {"name": "r²SCAN, with Löwdin's projections of the states", "program": "our DFT code", "known_error": "In our tests on 61 crystals, our DFT code and VASP agreed within 0.05 eV on a centre and 1 point on a share nine times in ten, but another choice of orbitals often changes a share by 10 to 60% of itself, and typically moves a centre by 0.1 eV, or by 0.3 for an early metal's d and 0.7 for a metal's p."}, "notes": ["Our DFT code projects the states on free atoms' orbitals, made orthogonal by Löwdin's method, and our own script averages over energy, so counts and shares are approximate.", "A shell's centre is the mean energy of the middle 80% of its filled states, over all its element's atoms, and its marks are the means around their 10% and 90% points. Its count includes its share of the bonds, so a formally empty shell has one too.", "Energies are from the Fermi level, and states are counted down to −12 eV, or −17 for Sn 5s and Sn 5p. A shell may have gaps between its marks, so its centre is a mean and needn't be a level. Weight in a distant band can pull a mark far out, and the centre too.", "Densities of states are of both spins, and are converged to about 5%, except beside narrow peaks and in dips. Those at the Fermi level are averaged over about 0.1 eV, so beside a steep edge they take in its tail.", "The rest of the states lies in shells that aren't named, such as most elements' outer s, or in no orbital, as between the atoms. Most metals' empty p shells aren't projected on, so their neighbours' counts and shares take in part of that weight.", "These states are calculated without spin–orbit coupling, which would split Pt 5d and Sn 5p."], "values": {"filled_shells": {"Pt 5d": {"electrons_per_atom": 9.1, "centre_eV": -3.09, "lower_mark_eV": -5.5, "upper_mark_eV": -0.8}, "Cu 3d": {"electrons_per_atom": 9.7, "centre_eV": -2.55, "lower_mark_eV": -4.2, "upper_mark_eV": -1.3}, "Sn 5s": {"electrons_per_atom": 1.3, "centre_eV": -8.89, "lower_mark_eV": -10.5, "upper_mark_eV": -2.9}, "Sn 5p": {"electrons_per_atom": 2.7, "centre_eV": -4.99, "lower_mark_eV": -7.3, "upper_mark_eV": -1.5}}, "states_at_the_fermi_level_per_eV_per_atom": 0.41, "mean_states_per_eV_per_atom_in_ranges_from_the_fermi_level": {"−1.5 to 0 eV": 1.15, "−0.3 to 0 eV": 0.57, "0 to 0.3 eV": 0.39, "0 to 1.5 eV": 0.32}, "shares_at_the_fermi_level_percent": {"Pt 5d": 62, "Sn 5p": 9, "Cu 3d": 8, "Sn 5s": 3, "the rest": 18}, "states_at_the_fermi_level_per_eV_per_atom_of_its_element": {"Pt 5d": 0.38, "Cu 3d": 0.2, "Sn 5s": 0.079, "Sn 5p": 0.22}}, "structure": {"cell": {"a": 4.478, "b": 9.629, "c": 4.436, "beta": 102.16}, "sites": [["Pt", "4g", 0, 0.3383, 0], ["Pt", "4h", 0, 0.1567, 0.5], ["Cu", "2a", 0, 0, 0], ["Sn", "2d", 0, 0.5, 0.5]], "relaxed_in": "r²SCAN", "starting_structure": "a calculated one from the Alexandria database"}, "ground_state": {"method": "r²SCAN", "program": "our DFT code", "energy_above_hull_meV_per_atom": 90, "magnetic_order": "none"}, "notes_on_the_results": {"notes": ["Within 1.5 eV of the Fermi level the density of states, per eV and atom and averaged over about 0.1 eV, is highest (1.69) at the lower end of that range. Within 1.5 eV of the Fermi level it is lowest (0.28) at +1.10 eV."]}, "run_times": {"this_property": ["Our DFT code, r²SCAN single point with density of states (6 atoms, 648 k-points, 4,335-point k-mesh for the density of states): 19 s on 16 vCPUs (AMD EPYC)."]}}